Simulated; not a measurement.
{"formula": "TiVSe4", "space_group": "C2/m", "property": "electric field gradients and quadrupole couplings", "method": {"name": "r²SCAN+rVV10", "program": "dft", "known_error": "In our tests on 74 crystals, none a known magnet or with a U, 83 quadrupole couplings lay typically 10% from the measured ones, but small ones can be far off, and in four salts with nearly degenerate d orbitals Fe's Mössbauer splittings were mostly 1.6 to 3 times too large."}, "notes": ["The gradients are for atoms at rest. Vzz is the tensor's principal value of largest size. A coupling is the size of eQVzz/h, for the isotope's tabulated quadrupole moment Q (Stone, IAEA, INDC(NDS)-0833, 2021). A site's number counts its element's sites in the structure's order.", "The gradients are those of the magnetic state, whose order, uneven filling of the orbitals or slight distortion can give a site a gradient or an asymmetry that the structure's symmetry forbids. Where it makes a site's atoms differ, the largest is given. An NQR line leaves out the hyperfine field of that order, which would split it.", "The remaining notes are on the crystal's structure and ground state.", "Without a U, r²SCAN+rVV10 can turn an insulating sulfide or selenide with moments into a metal, as r²SCAN did GaV₄S₈ in our tests, though most such metals had no gap in HSE06 either.", "r²SCAN+rVV10 can give a metal moments that are too large, or that the real one lacks, and can choose the wrong order."], "caution": "Some of these results are doubtful; see the notes after them.", "structure": {"cell": {"a": 13.585, "b": 3.466, "c": 6.025, "beta": 116.16}, "sites": [["Ti", "2a", 0, 0, 0], ["V", "2d", 0, 0.5, 0.5], ["Se", "4i", 0.1249, 0, 0.462], ["Se", "4i", 0.3734, 0, 0.0411]], "relaxed_in": "r²SCAN+rVV10", "starting_structure": "a calculated one from the Alexandria database"}, "values": {"sites": {"Ti": {"Vzz_1e21_V_per_m2": -3.07, "asymmetry": 0.5, "isotope": "49Ti", "quadrupole_coupling_size_MHz": 18.4, "highest_NQR_line_MHz": 3.83}, "V": {"Vzz_1e21_V_per_m2": 3.05, "asymmetry": 0.39, "Vzz_axis": "along b", "isotope": "51V", "quadrupole_coupling_size_MHz": 3.84, "highest_NQR_line_MHz": 0.81}, "Se1": {"Vzz_1e21_V_per_m2": -6.25, "asymmetry": 0.16}, "Se2": {"Vzz_1e21_V_per_m2": -6.73, "asymmetry": 0.51}}}, "ground_state": {"method": "r²SCAN+rVV10", "program": "dft", "energy_above_hull_meV_per_atom": 12, "magnetic_order": "ferromagnetic", "kind_of_order_is_decided_in_this_method": false}, "notes_on_the_results": {"notes": ["By Löwdin's projections, V's d orbitals hold 3.74 electrons, and dxy + dx²−y² − (dxz + dyz)/2 − dz² is +0.15, with z along the axis of Vzz. These counts move charge from anions to cations, so they compare only between sites with like neighbours, and to about 0.03 electron. A positive imbalance makes Vzz more positive, but uneven p orbitals, which aren't counted, often outweigh it.", "At Ti, Se1 and Se2, a coarser mesh of k-points may change the gradient by up to a quarter, or by 0.04 × 10²¹ V/m² where it is small.", "The remaining notes are on the crystal's structure and ground state.", "The magnetic order is undecided, since the lowest states are too close to rank with confidence."]}, "run_times": {"this_property": ["r²SCAN+rVV10 single point with electric field gradients, 2 runs (6 atoms, spin-polarised): 32 s (1,536 k-points) and 2.3 min (3,072 k-points) on 16 vCPUs.", "r²SCAN+rVV10 single point (6 atoms, 640 k-points, spin-polarised): 37 s on 16 vCPUs (AMD EPYC).", "Together these used 56 vCPU-minutes."]}}